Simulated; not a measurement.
{"formula": "Sc2VMoO6", "space_group": "R3", "property": "phonon spectrum", "method": {"name": "harmonic phonons by finite displacements in r²SCAN+U", "program": "Our DFT code for the forces and phonopy 4.13 for the interpolation, with our own scripts for the force constants and sums", "known_error": "In our tests of r²SCAN on magnetic insulators, mostly with a U, the highest optical frequency at Γ, without any longitudinal shift, was typically 1% from the measured one and at worst 35% (17 crystals), and the entropy, which lacks the spins' part, up to 22% too low (4)."}, "notes": ["The force constants are from frozen waves at 4 distinct wavevectors, on a superlattice that is at least 10 Å across.", "The LO–TO splitting is from Born charges and ε∞ found by perturbation theory in our DFT code with PBEsol+U, on the crystal as relaxed in PBEsol+U, with a U of 4.38 eV on Mo and 2.4 eV on V, so the longitudinal modes and the highest frequency are less sure than the rest.", "The optical frequencies at Γ are without the shift of the longitudinal modes.", "The sums over the modes are given whether or not the crystal survives to each temperature, and leave out anharmonicity, thermal expansion and the spins' part.", "An instability between the calculated wavevectors could be missed, as could a weak one to a uniform strain.", "The Debye temperature is that of a Debye spectrum with the same mean frequency, and can lie far from the usual one, which rests on the sound waves.", "The dispersion's lines are in the reciprocal axes of the conventional cell, and run from Γ up to the wave that doubles the primitive cell. A point with * is interpolated, which is least sure for the lowest branches, and can make a real mode imaginary. At ζ = 0 the longitudinal modes have their shift for that direction.", "Wavevectors q are in the reciprocal axes of the conventional cell.", "The remaining notes are on the crystal's structure and ground state.", "In r²SCAN+U, our DFT code puts Mo₂O₃, of which our lists have no measured sample, 0.2 eV per Mo below a mixture of Mo and MoO₂, with the metal at its fitted energy. VASP, whose U acts on other orbitals, puts it 0.1 eV above. So the energy of a reaction in which trivalent Mo changes its valence is unsure by a few tenths of an eV per Mo, which can bear on the energy above the hull.", "The gap in r²SCAN+U may be too narrow, but a U on Mo or W can also open a gap in a crystal that is really a metal.", "r²SCAN+U can choose the wrong magnetic order, or give one to a crystal that really has none."], "values": {"has_imaginary_modes": false, "highest_frequency_cm-1": 680, "optical_frequencies_at_gamma_cm-1": [200, 241, 241, 260, 263, 263, 283, 283, 316, 316, 334, 365, 365, 376, 381, 424, 424, 439, 439, 469, 477, 503, 503, 550, 550, 593, 649], "highest_longitudinal_frequency_at_gamma_cm-1": 678, "frequencies_at_zone_boundary_cm-1": {"q = (0, 0, 3/2)": [122, 122, 160, 160, 175, 196, 258, 277, 277, 288, 298, 298, 330, 330, 360, 361, 361, 382, 406, 406, 457, 457, 492, 492, 538, 557, 557, 565, 660, 680], "q = (0, 1/2, 1)": [126, 139, 169, 178, 189, 209, 224, 227, 253, 273, 294, 302, 311, 337, 360, 370, 384, 406, 428, 443, 456, 468, 475, 486, 496, 515, 581, 605, 633, 660], "q = (1/2, 0, 1/2)": [128, 134, 147, 156, 187, 205, 260, 276, 284, 290, 301, 303, 316, 322, 339, 351, 380, 398, 403, 415, 436, 460, 470, 495, 512, 531, 592, 605, 656, 662]}, "dispersion_cm-1": {"(ζ, 0, 0)": {"ζ = 0": [0, 0, 0, 200, 241, 245, 260, 263, 264, 283, 295, 316, 323, 334, 365, 369, 376, 381, 424, 427, 439, 469, 477, 496, 503, 545, 550, 593, 649, 678], "ζ = 3/4*": [110, 120, 165, 182, 191, 196, 234, 263, 271, 285, 301, 309, 318, 334, 344, 363, 373, 400, 405, 435, 448, 454, 483, 491, 515, 536, 570, 592, 655, 667], "ζ = 3/2": [126, 139, 169, 178, 189, 209, 224, 227, 253, 273, 294, 302, 311, 337, 360, 370, 384, 406, 428, 443, 456, 468, 475, 486, 496, 515, 581, 605, 633, 660]}, "(ζ, ζ, 0)": {"ζ = 0": [0, 0, 0, 200, 241, 245, 260, 263, 264, 283, 295, 316, 323, 334, 365, 369, 376, 381, 424, 427, 439, 469, 477, 496, 503, 545, 550, 593, 649, 678], "ζ = 1/3*": [135, 145, 155, 163, 178, 204, 225, 249, 277, 288, 302, 308, 321, 332, 342, 354, 394, 399, 413, 438, 445, 456, 468, 489, 504, 514, 592, 610, 649, 655], "ζ = 1/2": [126, 139, 169, 178, 189, 209, 224, 227, 253, 273, 294, 302, 311, 337, 360, 370, 384, 406, 428, 443, 456, 468, 475, 486, 496, 515, 581, 605, 633, 660]}, "(0, 0, ζ)": {"ζ = 0": [0, 0, 0, 201, 241, 241, 263, 263, 267, 283, 283, 316, 316, 365, 365, 369, 376, 395, 424, 424, 439, 439, 472, 503, 503, 550, 550, 591, 647, 669], "ζ = 3/4*": [72, 72, 126, 198, 200, 207, 254, 264, 280, 293, 296, 320, 321, 326, 359, 368, 369, 394, 411, 411, 449, 453, 496, 498, 504, 550, 559, 580, 655, 675], "ζ = 3/2": [122, 122, 160, 160, 175, 196, 258, 277, 277, 288, 298, 298, 330, 330, 360, 361, 361, 382, 406, 406, 457, 457, 492, 492, 538, 557, 557, 565, 660, 680]}}, "density_of_states": {"bin_width_cm-1": 40, "percent_of_modes": [0, 1, 2, 5, 9, 6, 7, 12, 9, 8, 7, 9, 8, 3, 4, 3, 6]}, "mean_frequency_cm-1": 367, "mean_frequency_by_element_cm-1": {"Sc": 276, "V": 292, "Mo": 227, "O": 432}, "debye_temperature_of_the_mean_frequency_K": 703, "widest_gap_cm-1": 18, "branch_groups": [{"branches": 28, "range_cm-1": [0, 615], "kinetic_energy_percent": {"O": 58, "Sc": 21, "Mo": 11, "V": 11}}, {"branches": 2, "range_cm-1": [633, 680], "kinetic_energy_percent": {"O": 88}}], "zero_point_energy_meV_per_atom": 68.2, "vibrational_free_energy_meV_per_atom": {"50 K": 68, "100 K": 67, "200 K": 61, "298 K": 47, "600 K": -30, "1000 K": -188}, "vibrational_entropy_J_per_K_mol_atoms": {"50 K": 0.5, "100 K": 2.8, "200 K": 9.9, "298 K": 16.6, "600 K": 31.6, "1000 K": 43.8}, "isochoric_heat_capacity_J_per_K_mol_atoms": {"50 K": 1.4, "100 K": 6.0, "200 K": 14.6, "298 K": 19.0, "600 K": 23.2, "1000 K": 24.3}, "isochoric_specific_heat_at_298_K_J_per_g_K": 0.572, "mean_on_site_force_constant_N_per_m": {"Sc": 237, "V": 296, "Mo": 362, "O": 193}, "rms_displacement_along_one_axis_at_298_K_Å": {"Sc": 0.065, "V": 0.059, "Mo": 0.056, "O": 0.072}, "rms_displacement_along_one_axis_at_0_K_Å": {"Sc": 0.04, "V": 0.037, "Mo": 0.031, "O": 0.053}, "rms_displacement_by_axis_at_298_K_Å": {"Sc": {"c": 0.067, "perpendicular to c": 0.064}, "V": {"c": 0.062, "perpendicular to c": 0.058}, "Mo": {"c": 0.058, "perpendicular to c": 0.055}, "O": {"c": 0.076, "perpendicular to c": 0.071}}}, "structure": {"cell": {"a": 5.271, "c": 14.189}, "sites": [["Sc", "3a", 0, 0, 0], ["Sc", "3a", 0, 0, 0.499], ["V", "3a", 0, 0, 0.7058], ["Mo", "3a", 0, 0, 0.2056], ["O", "9b", -0.002, 0.7056, 0.6094], ["O", "9b", 0.033, 0.3512, 0.7732]], "relaxed_in": "r²SCAN+U (U = 1 eV on V and 2.7 eV on Mo)", "starting_structure": "a calculated one from the Alexandria database"}, "ground_state": {"method": "r²SCAN+U", "program": "our DFT code", "energy_above_hull_meV_per_atom": 32, "magnetic_order": "antiferromagnetic"}, "notes_on_the_results": {"notes": ["The zone's boundary is listed only where a wave doubles the cell. The softest mode there has 51% of its kinetic energy on Mo, 27% on Sc and 22% on O, and moves the atoms mostly perpendicular to c. Mo moves furthest.", "The forces are those of its calculated antiferromagnetic order at 0 K."]}, "run_times": {"this_property": ["Our DFT code, r²SCAN+U single point, 93 runs (spin-polarised): from 19 s (20 atoms, 108 k-points) to 2.2 min (40 atoms, 54 k-points) on 16 vCPUs (AMD EPYC), summing to 2.1 h.", "Our DFT code, PBEsol+U single point, 4 runs (20 atoms, spin-polarised): from 9 s (32 k-points, light settings) to 17 s (49 k-points) on 4 vCPUs (AMD EPYC), summing to 52 s.", "Our DFT code, PBEsol+U single point (20 atoms, 196 k-points, spin-polarised): 14 s on 16 vCPUs (AMD EPYC).", "Our DFT code, PBEsol+U search for the lowest filling of the orbitals, 2 runs (20 atoms, 16 k-points, spin-polarised, light settings): 6 to 50 s each on 4 vCPUs (AMD EPYC).", "Our DFT code, PBEsol+U relaxation (20 atoms, 49 k-points, spin-polarised, 6 steps): 17 s on 16 vCPUs (AMD EPYC).", "Our DFT code, PBEsol+U single point with band energies, 2 runs (20 atoms, 196 k-points, spin-polarised): 10 s (bands at 23 k-points) and 20 s (bands at 47 k-points) on 16 vCPUs (AMD EPYC).", "Our DFT code, PBEsol+U DFPT permittivity and Born charges with their ground state (20 atoms, 64 k-points, further k-points of its own for the field's response, spin-polarised): 29 s on 16 vCPUs (AMD EPYC).", "phonopy, phonon spectrum and thermal properties from given force constants (10 atoms): 6 s on 4 vCPUs (AMD EPYC).", "phonopy, phonon density of states from given force constants (10 atoms): 4 s on 4 vCPUs (AMD EPYC).", "phonopy, phonon dispersion from given force constants (10 atoms): 2 s on 4 vCPUs (AMD EPYC).", "Together these used 34 vCPU-hours."]}}